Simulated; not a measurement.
{"step": "cyclo[C(CC)CCCHCH]* → CHCHC(CC)CC*", "face": "RuAl(110)", "about": "Part of a network of reactions for the thermal atomic layer deposition of RuAl on itself. The slab was cut from the crystal at rev-vdW-DF2's lattice (a = 2.993 Å), and is 6.3 Å thick, with its lowest 50% of atoms held and Al and Ru outermost. In rev-vdW-DF2 its surface energy is 42% above that of the lowest face that was tried, (100), at chemical potentials midway between those of the film's equilibria with its two neighbouring solids. In rev-vdW-DF2's tests of this slab with Cl, CO and an adatom, a finer k-mesh than the energies' moved an energy of adsorption by up to 0.007 eV (0.4%), a wider cell (where the site was the same) by 0.01 eV (0.6%), and more held layers by 0.05 eV (2.7%), where the percentages are of those energies' mean size. The clean slab has no moment in rev-vdW-DF2, but r²SCAN+rVV10 has a magnetic state that is 1 meV an atom lower, which isn't used.", "method": "Plane-wave PAW DFT in our DFT code. rev-vdW-DF2 made the structures and vibrations, from starts that learned potentials proposed, and r²SCAN+rVV10, optB88-vdW and RPBE are single points on those structures. optB88-vdW is close kin to rev-vdW-DF2, so their agreement shows little, and RPBE has no dispersion, so it binds large fragments too weakly. A star marks what is adsorbed. Each fragment is alone in its cell on a clean face, where a film that grows is crowded and rough. Energies are electronic, with no zero-point energy unless they say so. The slab is Al32Ru32, with its lowest 32 atoms held, in a cell of 1.01 nm² by 22.5 Å, with a dipole correction. Its k-mesh is 2×2 shifted for structures and 3×3 for energies, which are extrapolated from a Gaussian smearing of 0.2 eV. Each energy had a search for lower electronic states. rev-vdW-DF2's also tested for a magnet, and the other methods have spin only where it found one. Wavenumbers are with the slab held still, so by the reduced mass the stretch of a bond to one of its atoms is too low, by up to about half where that atom is much the lighter. Reactants and products are each at their lowest found, and apart, from runs that aren't among those timed here. Atoms count as bonded within 1.22 times the sum of their covalent radii plus 0.1 Å, and hollows of different stacking aren't told apart.", "search": "The learned potential PET-MAD began 18 scans and 40 guesses with the bonds half made, and refined the lowest, which it also tried at 24 other places. Another learned potential climbed from 32 copies of the lowest tops. DFT tried 1 of the lowest paths, and a lower one may exist. Moves between sites and conformers are taken to be faster than the step. One calculator jumped between all these structures, which is the likely cause of any warning on its trajectory's energy.", "known_errors": ["Against 15 barriers of small molecules on Ru, Rh, Ir and NiAl, derived from measurements (three are those of functionals that match molecular beams, one of them RPBE), the mean absolute error was 0.41 eV (46% of the mean size) in rev-vdW-DF2, 0.50 (55%) in r²SCAN+rVV10, 0.35 (39%) in optB88-vdW and 0.16 (18%) in RPBE. On average rev-vdW-DF2 put the 7 from the gas 0.56 eV (77%) too low, the 5 splittings on the surface 0.29 eV (31%) too low and the 3 recombinations 0.28 eV (22%) too high. In rev-vdW-DF2, 29 differences between them of over 0.2 eV (0.87 on average) were 58% off, and 86% had the right sign. So rev-vdW-DF2 missed our pass mark (0.2 eV and 25%, with differences under 50% off and 85% right in sign). RPBE met it. Trends between faces are barely tested. No measured case had a halogen, a precursor or a large ligand, or was on Mo or a silicide.", "A random 162 steps were searched again on PET-MAD alone, about three times as hard and from another seed. In rev-vdW-DF2 its top was over 0.1 eV lower (about 14% of a typical barrier) in 24, and that much higher in 11. Only 10 of the lower ones were converged saddles that lead to the products, and those were at most 0.5 eV lower.", "As a test of the program alone, VASP made r²SCAN+rVV10 single points on the same structures for 1099 steps of smaller fragments without spin. Its barriers differed from our DFT code's by a mean 0.004 eV (0.6% of their mean size), and by at most 0.03."], "outcome": "The top is a saddle that was converged on DFT's forces, with a negative curvature along its mode. DFT relaxations from its two sides gave the structures before and after it. Those could stop at 0.05 eV/Å, so either may be a shelf and no true minimum.", "top_above_the_reactants_eV": {"rev-vdW-DF2": 1.46, "r²SCAN+rVV10": 1.65, "optB88-vdW": 1.44, "RPBE": 1.48, "range": "0.21 eV, 14% of their mean size (0.21 eV without RPBE)"}, "reaction_energy_eV": {"rev-vdW-DF2": 0.77, "r²SCAN+rVV10": 0.79, "optB88-vdW": 0.76, "RPBE": 0.79, "range": "0.03 eV, 4% of their mean size (0.03 eV without RPBE)", "signs": "agree"}, "rates": {"about": "By transition-state theory, at kT/h over the highest in free energy of the top and the two sides, with no tunnelling, diffusion or count of equivalent paths. Where two fragments meet, a constant is per site, and is to be multiplied by both coverages. The adsorbate's atoms vibrate harmonically on a rigid slab, with imaginary modes and those under 50 cm⁻¹ raised to that, which understates the entropy of what is loosely bound.", "°C": [200, 300, 400], "forward": {"rev-vdW-DF2_zero_point_change_to_the_top_eV": -0.1, "rev-vdW-DF2_prefactor_over_the_top_at_300_°C_per_s": "1.5e+13", "log10_rate_constant_per_s": {"rev-vdW-DF2": [-1.4, 1.2, 3.0], "r²SCAN+rVV10": [-3.4, -0.5, 1.6], "optB88-vdW": [-1.2, 1.4, 3.2], "RPBE": [-1.6, 1.1, 2.9], "range": [2.2, 1.9, 1.6], "range_without_RPBE": [2.2, 1.9, 1.6]}}, "backward": {"rev-vdW-DF2_zero_point_change_to_the_top_eV": 0.0, "rev-vdW-DF2_prefactor_over_the_top_at_300_°C_per_s": "7.5e+12", "log10_rate_constant_per_s": {"rev-vdW-DF2": [5.4, 6.7, 7.7], "r²SCAN+rVV10": [3.7, 5.3, 6.5], "optB88-vdW": [5.5, 6.8, 7.8], "RPBE": [5.5, 6.8, 7.8], "range": [1.8, 1.5, 1.3], "range_without_RPBE": [1.8, 1.5, 1.3]}}}, "in_rev-vdW-DF2": {"apart": {"cyclo[C(CC)CCCHCH]*": "C to 1 Al and 2 Ru (×3); C to 1 Al and 1 Ru; C to 1 Ru (×3)", "CHCHC(CC)CC*": "C to 1 Al and 2 Ru; C to 2 Al and 1 Ru; C to 1 Al and 1 Ru (×2); C to 2 Al and 2 Ru; C to 1 Ru; C to 2 Ru"}, "along_the_path": {"before": {"eV_against_the_top_on_the_structures_mesh": -0.47, "parting_C5–C6_Å": 1.49, "bonded": "C to 1 Al and 2 Ru; C to 1 Ru (×3); C to 1 Al and 1 Ru (×2)"}, "top": {"eV_against_the_top_on_the_structures_mesh": 0.0, "parting_C5–C6_Å": 1.94, "bonded": "C to 1 Al and 2 Ru; C to 1 Ru (×2); C to 1 Al; C to 1 Al and 1 Ru; C to 2 Al and 1 Ru; C to 2 Ru"}, "after": {"eV_against_the_top_on_the_structures_mesh": -0.72, "parting_C5–C6_Å": 2.72, "bonded": "C to 1 Al and 2 Ru; C to 1 Al and 1 Ru (×2); C to 1 Al; C to 2 Al and 2 Ru; C to 2 Ru; C to 1 Ru"}}, "at_the_top": {"bonds_to_the_slab_Å": {"C1–Ru(s)": [1.96, 2.16], "C1–Al(s)": [2.23], "C2–Ru(s)": [2.09], "C3–Al(s)": [2.44], "C4–Al(s)": [2.11], "C4–Ru(s)": [2.18], "C5–Ru(s)": [1.91], "C5–Al(s)": [2.25, 2.37], "C6–Ru(s)": [2.17, 2.21], "C8–Ru(s)": [2.33]}, "own_bonds_Å": {"C1–C2": 1.33, "C2–C3": 1.41, "C3–C4": 1.46, "C4–C5": 1.4, "C6–H7": 1.09, "C3–C8": 1.47, "C6–C8": 1.44, "C8–H9": 1.09}, "bader_charge_e": -2.21, "bader_charges_e": {"C1": -0.63, "C2": -0.3, "C3": -0.0, "C4": -0.41, "C5": -0.61, "C6": -0.29, "H7": 0.06, "C8": -0.1, "H9": 0.07}, "work_function_eV": {"clean": 4.91, "with_it": 4.77}, "d_band_centre_of_the_bonded_atoms_when_clean_eV": -0.83, "largest_move_of_a_slab_atom_Å": 0.28, "wavenumbers_cm-1": "383i 176 217 253 290 323 383 410 450 475 506 515 592 626 689 762 839 848 1022 1129 1144 1163 1222 1306 1574 3024 3062", "structure_Å": "C1 0.00 0.00 1.36; C2 0.93 0.85 1.79; C3 2.28 1.16 2.06; C4 2.87 2.43 1.62; C5 4.23 2.26 1.40; C6 4.63 0.40 1.80; H7 5.44 0.10 2.47; C8 3.28 0.09 2.20; H9 3.10 -0.71 2.92; Al(s) 1.37 -1.03 -0.05; Ru(s) -1.24 -0.90 0.14; Ru(s) 0.31 1.59 -0.07; Al(s) 2.93 1.50 -0.27; Ru(s) 2.18 3.90 0.16; Al(s) 4.76 4.08 -0.01; Ru(s) 5.54 1.60 0.18; Ru(s) 3.94 -0.85 0.18"}}, "run_times": ["a search for a fragment's poses with the learned potential PET-MAD (73 atoms): 397 s on 16 vCPUs (AMD EPYC).", "a search for a step's saddles with the learned potential PET-MAD (73 atoms): 344 s on 16 vCPUs (AMD EPYC).", "rev-vdW-DF2 search for a saddle and its ends in our DFT code, with the learned potential PET-MAD choosing the steps (73 atoms): 327 s on 16 vCPUs (AMD EPYC).", "rev-vdW-DF2 relaxation of a slab in our DFT code (64 atoms): 22 s on 16 vCPUs (AMD EPYC).", "rev-vdW-DF2 single point on a slab in our DFT code, with a search for lower electronic states, 3 runs (64 to 73 atoms): 40 to 566 s each on 16 vCPUs (AMD EPYC, Intel Xeon).", "r²SCAN+rVV10 single point on a slab in our DFT code, with a search for lower electronic states, 2 runs (64 to 73 atoms): 60 to 116 s each on 16 vCPUs (AMD EPYC).", "optB88-vdW single point on a slab in our DFT code, with a search for lower electronic states, 2 runs (64 to 73 atoms): 36 to 61 s each on 16 vCPUs (AMD EPYC, Intel Xeon).", "RPBE single point on a slab in our DFT code, with a search for lower electronic states, 2 runs (64 to 73 atoms): 22 to 64 s each on 16 vCPUs (Intel Xeon).", "searches for saddles and their ends with a learned potential, and not DFT (73 atoms): 9 s on one shared H100.", "rev-vdW-DF2 force constants of an adsorbate by finite differences in our DFT code, 2 runs (73 atoms): 488 to 673 s each on 16 vCPUs (Intel Xeon)."]}